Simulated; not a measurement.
{"series": "Knocking Cl, kicked with any ligands of its own, off amorphous HfO₂ with 6.7 OH per nm², along the normal, after a modification (added HCl)", "what_changes": "the coverage, and with it the site", "about": "These values are gathered from the members' own records, and the series may have further members that aren't given here. A pair of members is compared in the methods that have both. The methods disagree on it if two put it in opposite orders, each by more than any stated margin, and it's otherwise too close to tell if one is within that margin. Signs are counted likewise. A percentage is null where the mean size is within the margin. Agreement between methods doesn't show that they're right.", "quantities": [{"quantity": "the frozen removal energy, in eV", "methods_and_checks": ["In VASP, on few k-points. The energy to take the kicked atoms far away with every atom frozen, theirs and the slab's, as single points on the r²SCAN structure. The slab and the free atoms are each neutral, and each the lowest that a few starting spins led to. The other methods start from r²SCAN's electronic states, and only rVV10 has long-range dispersion. Nothing relaxes, so it's more than a desorption energy. It can't be measured."], "members": [{"member": "1 in the cell, or 0.8 per nm²: Cl from atom 100, with 1 bond to Hf", "note": "Its own record lists doubts.", "r²SCAN": 5.75, "r²SCAN+rVV10": 5.85, "PBEsol": 5.79, "RPBE": 5.27, "HSE06": 5.68}, {"member": "8 in the cell, or 6.7 per nm²: Cl from atom 112, with 0 bonds to the rest", "note": "Its own record lists doubts.", "r²SCAN": 5.58, "r²SCAN+rVV10": 5.68, "PBEsol": 5.69, "RPBE": 5.2, "HSE06": 5.58}], "agreement": {"margin": 0.1, "all methods": {"on_each_member's_sign": {"agree": 2, "disagree": 0}, "on_each_pair's_order": {"agree": 0, "disagree": 0, "too_close_to_tell": 1}}, "r²SCAN+rVV10 against r²SCAN": {"on_each_member's_sign": {"agree": 2, "disagree": 0}, "on_each_pair's_order": {"agree": 1, "disagree": 0}, "mean_difference": 0.1, "mean_absolute_difference_as_percent_of_the_mean_size": 1.8, "mean_absolute_difference_in_changes_between_members_as_percent_of_their_mean_size": 0.0}, "PBEsol against r²SCAN": {"on_each_member's_sign": {"agree": 2, "disagree": 0}, "on_each_pair's_order": {"agree": 0, "disagree": 0, "too_close_to_tell": 1}, "mean_difference": 0.075, "mean_absolute_difference_as_percent_of_the_mean_size": 1.3, "mean_absolute_difference_in_changes_between_members_as_percent_of_their_mean_size": 41.2}, "RPBE against r²SCAN": {"on_each_member's_sign": {"agree": 2, "disagree": 0}, "on_each_pair's_order": {"agree": 0, "disagree": 0, "too_close_to_tell": 1}, "mean_difference": -0.43, "mean_absolute_difference_as_percent_of_the_mean_size": 7.6, "mean_absolute_difference_in_changes_between_members_as_percent_of_their_mean_size": 58.8}, "HSE06 against r²SCAN": {"on_each_member's_sign": {"agree": 2, "disagree": 0}, "on_each_pair's_order": {"agree": 0, "disagree": 0, "too_close_to_tell": 1}, "mean_difference": -0.035, "mean_absolute_difference_as_percent_of_the_mean_size": 0.6, "mean_absolute_difference_in_changes_between_members_as_percent_of_their_mean_size": 41.2}}}]}